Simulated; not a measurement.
{"material": "amorphous SiO₂/largely crystalline HfO₂ with an oxide layer of 75% Ba and 25% Eu", "family": "dipole layers between amorphous silica and largely crystalline hafnia", "design": {"dopant": "Eu", "codopant": "Ba", "share": 75}, "added_cations_1e14_per_cm2": {"Ba": 5.44, "Eu": 1.81}, "method": "Learned potentials made this structure. NEP89 quenched the two films, and PET-MAD relaxed them, and then, with every mass set to 25 u, melted the middle of the stack at 5000 K, held it at 3200 K for 4.5 ps, cooled it to 1400 K in 9 ps and then to 100 K, and relaxed it. r²SCAN in VASP at 420 eV (PAW, Γ point, dipole correction) then relaxed it for up to 12 steps, towards 0.12 eV/Å. Atoms tagged 0 stayed where the potentials put them, and those tagged 2 moved as one body. A threshold shift is the vacuum step of a blank, which is the same stack with a layer of HfO₂, less this stack's. The learned potential is poor for open 4f shells, so it melted Y in place of Eu, and only the DFT relaxation tells the two apart. There Eu is trivalent, with its 4f electrons held in the core, so their levels are left out of the gap. Our DFT code has no PAW file of Eu, Gd or Yb with 4f in the core, so VASP calculated these cells. The undoped ones are our DFT code's.", "check_against_measurements": {"summary": "This method missed its check against measured shifts twice. At first, against the stack with no layer, only three of La, Al, Y, Mg and Sc had the right sign, where four were asked. The blank was brought in after that, and Ti, Ta, Sr and three lanthanides were tried, the last with Y standing in for them in the melt. Differences between layers were then 0.32 V off (root mean square), where 0.25 was allowed and predicting no change gives 0.44. Against the blank, ten of the 11 shifts were too negative, and two of the three measured as positive weren't reproduced. The most negative shift was about twice the largest reported for it, and for the four new elements with negative measured shifts, differences were no better than predicting none. So the check supports a large change's direction, and not its size. Most measured doses are unknown, and two values are inferred from abstracts. The other elements, and the gap, thickness and energy, are unchecked.", "properties": {"threshold shift": {"bar": "missed, with differences between layers 0.32 V off, where 0.25 was allowed and predicting no change gives 0.44, and two of three measured positive shifts not reproduced", "least_change_taken_as_resolved": "0.75 V"}}}, "limits": "There is no silicon channel, gate metal or fixed charge, and the layer was put at the interface by hand. The potentials have no explicit long-range electrostatics. PET-MAD's energies favour large dipoles more than r²SCAN's do, so it probably exaggerates differences between layers. The slab's free faces can set its gap. The melt's height is fixed by an assumed volume for each oxide, which the added thickness mostly repeats.", "zero_of_the_shifts": "The blank only adds HfO₂ to HfO₂, which should shift nothing, yet its vacuum step lies 0.26 ± 0.05 V from that of the stack with no layer, for an unknown cause. So the zero of these shifts is unsure by about that much, and those from the blank were mostly more negative than the measured ones.", "cells": 127, "threshold_shift_V": {"mean": -1.198, "standard_error": 0.086}, "added_thickness_angstrom": {"mean": 3.008, "standard_error": 0.024}, "slab_gap_r2SCAN_plus_HSE06_opening_eV": {"mean": 4.658, "standard_error": 0.076}, "energy_per_cation_from_crystalline_oxide_eV": {"mean": -1.212, "standard_error": 0.031}, "single_cells_shifts_V": [-1.54, -0.77, -1.23, 0.1, -1.05, -1.21, -2.49, -1.54, -0.07, -1.16, -0.48, -1.01, -0.24, -2.85, 0.82, -0.79, -3.86, -1.8, -0.32, -0.59, -2.66, -2.38, -0.98, -0.35, 0.49, -0.27, -1.32, -1.3, -1.58, -0.09, -0.48, -3.91, -3.95, -0.85, -1.3, -0.76, -1.79, -1.23, -1.55, 0.29, -1.5, -0.87, -0.17, -1.39, -0.35, -0.64, -0.81, -0.27, -2.98, 0.26, 0.07, -0.81, -0.89, -1.64, -0.38, -0.49, -0.82, -2.23, -3.25, -0.72, -0.03, -0.79, -1.2, 0.11, -1.1, -0.47, -2.14, -2.47, -2.16, -0.62, -0.58, -2.09, -0.35, 0.05, -2.99, -2.99, -0.94, -0.63, -3.01, -1.76, -0.72, -0.58, -2.38, -1.32, -2.18, -0.37, -0.19, -2.27, -1.92, -1.22, -1.5, -0.51, 0.03, 0.05, -2.13, -1.72, -2.58, -1.25, -2.01, -1.46, -0.95, 0.23, -0.41, -1.36, 0.24, -2.36, -0.87, -0.92, -0.7, -1.15, -2.52, -2.45, -0.23, -0.73, -0.88, -1.82, -1.48, -1.03, -1.27, -2.42, -1.5, -1.0, -1.68, -1.91, -1.49, 0.03, -1.14], "report": "Means over 127 cells, each ± its standard error. Learned potentials melted, quenched and relaxed them, and r²SCAN relaxed their middles further.\nLeft out: 1 because the gap was under 0.2 eV.\nThreshold shift from the blank: −1.20 ± 0.09 V. Single cells scatter by 0.97 V, with quartiles of −1.78, −1.05 and −0.49 V.\nThat is a dipole of −0.44 ± 0.03 D for each added cation, counted positive where the hafnia's side is positive.\nFrom the stack with no layer, the shift would be −0.93 ± 0.09 V. The check against measurements didn't settle which zero is better.\nFormal ionic charges on the same atoms, with no electronic screening, would give −1.44 ± 0.32 V from the blank.\nNo measured shift was compared for Ba.\nNo measured shift was compared for Eu.\nBa: effective coordination number 5.3, with Ba–O bonds of 2.70 Å. Of its oxygens, 56% also bind Si and 51% Hf. Its depths have a standard deviation of 2.2 Å.\nEu: effective coordination number 5.3, with Eu–O bonds of 2.30 Å. Of its oxygens, 42% also bind Si and 61% Hf. Its depths have a standard deviation of 2.1 Å.\nAgainst the stack with no layer, Si–O–Si bridges change by −1.5 ± 0.2 a cell, and oxygens on just one Si by +3.2 ± 0.4. Against the blank, whose HfO₂ itself opens about two bridges, they change by +0.5 ± 0.2 and −0.9 ± 0.3.\nThickness added to the stack with no layer: +3.01 ± 0.02 Å. The melt was held 3.06 Å taller, by an assumed 42.2 Å³ for each added cation with its oxygen, so this thickness mostly repeats an input.\nGap of the whole slab: 4.66 ± 0.08 eV, against 5.09 in the blank. It is r²SCAN's mean of 3.65 eV, plus the 1.01 eV that HSE06 adds in 4 of the cells.\nIn r²SCAN the highest filled state lies 92% on O, with 21% in the two unmelted outer layers. In r²SCAN the lowest empty state lies 37% on O, 34% on Hf, 17% on Si, 6% on Eu, 6% on Ba, with 55% in the two unmelted outer layers. A state's shares are of its weight inside VASP's PAW spheres, and another division would give other shares.\nEnergy to take in a cation from BaO (space group 225, relaxed in r²SCAN in VASP) and Eu₂O₃ (space group 206, relaxed in r²SCAN in VASP): −1.21 ± 0.03 eV. It includes what the fast quench leaves in the glass.\nThe learned potential is poor for open 4f shells, so it melted Y in place of Eu, and only the DFT relaxation tells the two apart. The undoped ones are our DFT code's.\nr²SCAN's root mean square force on the melted atoms was 0.36 eV/Å before it relaxed them. The largest force left in a cell has a median of 0.19 eV/Å, and is at most 1.00.", "run_times": ["melt and quench of 2 cells with the learned potential PET-MAD, 64 runs (161 atoms): 1,944 to 5,264 s each on 4 vCPUs (AMD EPYC, Intel Xeon).", "r²SCAN relaxation in VASP, 128 runs (161 atoms): 1,142 to 6,429 s each on 16 vCPUs (AMD EPYC, Intel Xeon).", "HSE06 single point in VASP, 4 runs (161 atoms): 1,401 to 2,580 s each on 16 vCPUs (AMD EPYC)."]}